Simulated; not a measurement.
{"formula": "FeTiO3", "space_group": "R-3", "property": "the elastic constants, and the bulk, shear and Young's moduli", "method": {"name": "small strains, starting from the crystal as relaxed in r²SCAN", "program": "our DFT code", "run_in": "r²SCAN", "as_run": ["Our DFT code strained the relaxed crystal, in r²SCAN."], "in_general": "The cell is strained slightly along each independent direction, its atoms are relaxed, and the elastic constants are read from the stresses, in the ground state's own method and magnetic order. The moduli are Hill's means for a dense polycrystal at 0 K. They say how a perfect crystal gives at first, and nothing of when it yields or breaks. Our DFT code, VASP or ABINIT gives the forces and stresses, and our own scripts fit the constants to them. Outside our DFT code they also relax the atoms, and they correct VASP's stress for its cutoff.", "caveats": ["The ground state's runs didn't search the filling of the open d or f shell, so a state of lower energy, perhaps with a gap, may have been missed."]}, "notes": ["Our DFT code strained the relaxed crystal, in r²SCAN."], "values": {"bulk_modulus_in_GPa": 200, "shear_modulus_in_GPa": 71, "Young's_modulus_in_GPa": 190}, "structure": {"cell": {"a": 5.084, "c": 13.755}, "sites": [["Fe", "6c", 0, 0, 0.1491], ["Ti", "6c", 0, 0, 0.3503], ["O", "18f", 0.0136, 0.363, 0.9198]], "relaxed_in": "r²SCAN", "starting_structure": "a measured one from the Crystallography Open Database"}, "notes_on_the_results": {"notes": ["Elastic constants in GPa (atoms relaxed under strains of about 2%, x along a and y in the plane of a and b): C₁₁ = 341, C₁₂ = 162, C₁₃ = 140, C₃₃ = 259, C₄₄ = 54.8, C₁₄ = 4.2, C₁₅ = 2.9.", "A polycrystal, by Hill's mean: bulk modulus 200 GPa, shear modulus 70.9 GPa, Young's modulus 190 GPa, Poisson's ratio 0.34."]}, "run_times": {"this_calculation": ["Our DFT code, r²SCAN relaxation in a fixed cell for the elastic constants, 5 runs (10 atoms, 13×13×13 k-mesh, spin-polarised): from 55 s (2 steps) to 10 min (6 steps) on 16 vCPUs (AMD EPYC), summing to 37 min."]}}